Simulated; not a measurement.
{"formula": "Li2MnUSe4", "space_group": "P2/m", "property": "electric field gradients and quadrupole couplings", "method": {"name": "r²SCAN", "program": "dft", "known_error": "In our tests on 74 crystals, none a known magnet or with a U, 83 quadrupole couplings lay typically 10% from the measured ones, but small ones can be far off, and in four salts with nearly degenerate d orbitals Fe's Mössbauer splittings were mostly 1.6 to 3 times too large."}, "notes": ["The gradients are for atoms at rest. Vzz is the tensor's principal value of largest size. A coupling is the size of eQVzz/h, for the isotope's tabulated quadrupole moment Q (Stone, IAEA, INDC(NDS)-0833, 2021). A site's number counts its element's sites in the structure's order.", "Spin–orbit coupling is left out, which can move the gradients at and beside U. In our tests it moved some heavy elements' by next to nothing, and Bi's in Bi₂Se₃ by over half.", "The gradients are those of the magnetic state, whose order, uneven filling of the orbitals or slight distortion can give a site a gradient or an asymmetry that the structure's symmetry forbids. Where it makes a site's atoms differ, the largest is given. An NQR line leaves out the hyperfine field of that order, which would split it.", "The remaining notes are on the crystal's structure and ground state.", "A partly filled 5f shell has several states in r²SCAN, and a calculation can end in one that is up to 0.1 eV per atom above the lowest, with another gap and another ranking of the magnetic orders.", "The ground state's moments on uranium are the spins alone, without the orbital moments that spin–orbit coupling brings. The real moments on uranium, and their order, may be quite different, or they may vanish.", "r²SCAN puts the filled 5f levels of uranium too high and the empty ones too low, so the real gap may be much wider than r²SCAN's.", "r²SCAN can choose the wrong magnetic order, or give one to a crystal that really has none."], "caution": "Some of these results are doubtful; see the notes after them.", "values": {"sites": {"Li1": {"Vzz_1e21_V_per_m2": -0.017, "asymmetry": 0.79, "isotope": "7Li", "quadrupole_coupling_size_MHz": 0.016, "highest_NQR_line_MHz": 0.009}, "Li2": {"Vzz_1e21_V_per_m2": -0.014, "asymmetry": 0.82, "isotope": "7Li", "quadrupole_coupling_size_MHz": 0.014, "highest_NQR_line_MHz": 0.008}, "Mn": {"Vzz_1e21_V_per_m2": 0.69, "asymmetry": 0.81, "Vzz_axis": "at 22° to its shortest bond (to Se)", "isotope": "55Mn", "quadrupole_coupling_size_MHz": 5.49, "highest_NQR_line_MHz": 1.5}, "U": {"Vzz_1e21_V_per_m2": null}, "Se1": {"Vzz_1e21_V_per_m2": -6.54, "asymmetry": 0.49}, "Se2": {"Vzz_1e21_V_per_m2": 6.0, "asymmetry": 0.2}}}, "structure": {"cell": {"a": 6.764, "b": 4.028, "c": 6.842, "beta": 108.97}, "sites": [["Li", "1a", 0, 0, 0], ["Li", "1e", 0.5, 0.5, 0], ["Mn", "1f", 0, 0.5, 0.5], ["U", "1g", 0.5, 0, 0.5], ["Se", "2m", 0.2375, 0, 0.7392], ["Se", "2n", 0.2424, 0.5, 0.2442]], "relaxed_in": "r²SCAN", "starting_structure": "a calculated one from the Alexandria database"}, "ground_state": {"method": "r²SCAN", "program": "dft", "energy_above_hull_meV_per_atom": 17, "magnetic_order": "ferromagnetic"}, "notes_on_the_results": {"notes": ["In 10²¹ V/m², Vzz comes out as +11.0 (asymmetry 0.09) at U. That isn't given as a value, since the f shell may be partly filled, and this calculation can't be relied on for which of its orbitals are filled.", "By Löwdin's projections, Mn's d orbitals hold 5.32 electrons, and dxy + dx²−y² − (dxz + dyz)/2 − dz² is +0.02, with z along the axis of Vzz. These counts move charge from anions to cations, so they compare only between sites with like neighbours, and to about 0.03 electron. A positive imbalance makes Vzz more positive, but uneven p orbitals, which aren't counted, often outweigh it.", "Where the asymmetry is near 1, Vzz's sign and axis say little."]}, "run_times": {"this_property": ["r²SCAN single point with electric field gradients (8 atoms, 240 k-points, spin-polarised): 3.4 min on 16 vCPUs (Intel Xeon).", "r²SCAN single point (8 atoms, 240 k-points, spin-polarised): 3.0 min on 16 vCPUs (Intel Xeon).", "Together these used 1.7 vCPU-hours."]}}